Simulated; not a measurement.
{"series": "Al(CH3)2Br*, on the clean faces of conductors", "what_changes": "the face", "about": "These values are gathered from the members' own records, and the series may have further members that aren't given here. A pair of members is compared in the methods that have both. The methods disagree on it if two put it in opposite orders, each by more than any stated margin, and it's otherwise too close to tell if one is within that margin. Signs are counted likewise. A percentage is null where the mean size is within the margin. Agreement between methods doesn't show that they're right.", "quantities": [{"quantity": "the energy of Al(CH3)2Br(g) → Al(CH3)2Br*, in eV", "methods_and_checks": ["Plane-wave PAW DFT. rev-vdW-DF2 made the structures and vibrations, from starts that learned potentials proposed, and r²SCAN+rVV10, optB88-vdW and RPBE are single points on those structures. optB88-vdW is close kin to rev-vdW-DF2, so their agreement shows little, and RPBE has no dispersion, so it binds large fragments too weakly. A star marks what is adsorbed. Each fragment is alone in its cell on a clean face, where a film that grows is crowded and rough. Energies are electronic, with no zero-point energy unless they say so. Against 9 binding energies of H, O and small molecules on Ru, Rh and Ir, derived from measurements, the mean absolute error was 0.33 eV (29% of the mean size) in rev-vdW-DF2, 0.49 (43%) in r²SCAN+rVV10, 0.33 (29%) in optB88-vdW and 0.29 (25%) in RPBE. In rev-vdW-DF2, all of them were too strong. RPBE's error is mostly that of NH₃ and two alkanes, which it binds too weakly or not at all. In rev-vdW-DF2, 7 differences between them of over 0.2 eV (0.61 on average) were 25% off, and 100% had the right sign. So rev-vdW-DF2 missed our pass mark (0.2 eV and 25%, with differences under 50% off and 85% right in sign). Trends between faces are barely tested. No measured case had a halogen, a precursor or a large ligand, or was on Mo or a compound. In all 26 whole reactions that were checked against tabulated enthalpies (of metal halides, carbonyls and RuO₄), all four methods put the way from the gaseous precursor to the film too far uphill, by a mean 1.6 to 1.9 eV a molecule (47% to 57% of the mean size). Their spread doesn't show this error, and how it's shared among the steps is unknown."], "members": [{"member": "Al₃Sc(111)", "note": "In DFT 2 of its 5 starts didn't stay whole, and the lowest of those became Al(CH3)2* + Br*, so this minimum may be a high and short-lived one, whose energy is no guide to how strongly the face binds it.", "rev-vdW-DF2": -1.47, "r²SCAN+rVV10": -1.53, "optB88-vdW": -1.52, "RPBE": -0.6}, {"member": "Al₃Ta(110)", "rev-vdW-DF2": -1.56, "r²SCAN+rVV10": -1.73, "optB88-vdW": -1.52, "RPBE": -0.65}, {"member": "Al₃Ti(110)", "note": "In DFT 4 of its 5 starts didn't stay whole, and the lowest of those became Al(CH3)Br* + CH3*, so this minimum may be a high and short-lived one, whose energy is no guide to how strongly the face binds it.", "rev-vdW-DF2": -1.17, "r²SCAN+rVV10": -1.22, "optB88-vdW": -1.15, "RPBE": -0.28}, {"member": "D0₂₃-ZrAl₃(110)", "note": "In DFT 2 of its 5 starts didn't stay whole, and the lowest of those became Al(CH3)Br* + CH3*, so this minimum may be a high and short-lived one, whose energy is no guide to how strongly the face binds it.", "rev-vdW-DF2": -1.52, "r²SCAN+rVV10": -1.67, "optB88-vdW": -1.48, "RPBE": -0.64}, {"member": "Mo(111)", "rev-vdW-DF2": -3.37, "r²SCAN+rVV10": -3.87, "optB88-vdW": -3.23, "RPBE": -2.18}, {"member": "Mo(321)", "note": "In DFT 2 of its 3 starts didn't stay whole, and the lowest of those became Al(CH3)* + CH3* + Br*, so this minimum may be a high and short-lived one, whose energy is no guide to how strongly the face binds it.", "rev-vdW-DF2": -2.89, "r²SCAN+rVV10": -3.29, "optB88-vdW": -2.79, "RPBE": -1.53}, {"member": "γ-TiAl(110)", "rev-vdW-DF2": -1.34, "r²SCAN+rVV10": -1.51, "optB88-vdW": -1.32, "RPBE": -0.52}], "agreement": {"margin": 0.05, "all methods but RPBE": {"on_each_member's_sign": {"agree": 7, "disagree": 0}, "on_each_pair's_order": {"agree": 17, "disagree": 0, "too_close_to_tell": 4}}, "all methods": {"on_each_member's_sign": {"agree": 7, "disagree": 0}, "on_each_pair's_order": {"agree": 17, "disagree": 0, "too_close_to_tell": 4}}, "r²SCAN+rVV10 against rev-vdW-DF2": {"on_each_member's_sign": {"agree": 7, "disagree": 0}, "on_each_pair's_order": {"agree": 18, "disagree": 0, "too_close_to_tell": 3}, "mean_difference": -0.214, "mean_absolute_difference_as_percent_of_the_mean_size": 11.3, "mean_absolute_difference_in_changes_between_members_as_percent_of_their_mean_size": 20.9}, "optB88-vdW against rev-vdW-DF2": {"on_each_member's_sign": {"agree": 7, "disagree": 0}, "on_each_pair's_order": {"agree": 18, "disagree": 0, "too_close_to_tell": 3}, "mean_difference": 0.0443, "mean_absolute_difference_as_percent_of_the_mean_size": 3.1, "mean_absolute_difference_in_changes_between_members_as_percent_of_their_mean_size": 7.7}, "RPBE against rev-vdW-DF2": {"on_each_member's_sign": {"agree": 7, "disagree": 0}, "on_each_pair's_order": {"agree": 18, "disagree": 0, "too_close_to_tell": 3}, "mean_difference": 0.989, "mean_absolute_difference_as_percent_of_the_mean_size": 52.0, "mean_absolute_difference_in_changes_between_members_as_percent_of_their_mean_size": 23.4}}}]}